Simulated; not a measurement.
{"formula": "Sr2Rh7P6", "space_group": "P-42_1m", "property": "optical response and colour of a metal", "method": {"name": "r²SCAN", "program": "dft", "known_error": "In our tests on 21 metals, its reflectance near 633 nm missed the measured one by 4 percentage points in the median, but by 19 to 28 in copper, TiN and AuAl₂, and in an earlier test by 38 in VN."}, "notes": ["The spectrum is that of independent particles, without local fields or spin–orbit coupling. The free electrons' damping isn't calculated, but taken as 0.1 eV. The transitions between bands are smeared by 0.1 eV, and their lifetimes, which would smooth peaks and dips, are left out.", "A reflectance is a flat surface's at normal incidence, and the colour is that of its mirror reflection in daylight. They and ε are means over polarisations. The film is free-standing and has that mean ε, and the sunlight is AM1.5G. The sphere is far smaller than the wavelength, and a value for a range is a mean over photon energy.", "The lowest plasmon is taken as the first energy at which ε₁ rises through zero with an ε₂ under 2, or under 5 if that zero is sharp. The strongest peak of energy loss can lie far higher. Over 8 eV ε₁ often grazes zero, so the plasmon can be many eV wide, and another zero could have counted. Its energy hasn't been tested against measurement."], "values": {"unscreened_plasma_energy_of_free_electrons_eV": 2.32, "least_unscreened_plasma_energy_over_polarisations_eV": 1.65, "polarisation_of_plasmon_and_onset": "along c", "lowest_plasmon_eV": 17.79, "interband_onset_eV": null, "reflectance_percent": {"450 nm": 50, "550 nm": 51, "633 nm": 51, "650 nm": 51}, "permittivity_at_633_nm": {"ε1": 5.2, "ε2": 21}, "interband_ε2": {"0.5 eV": 36, "0.75 eV": 22, "1 eV": 25, "1.25 eV": 23, "1.5 eV": 21, "2 eV": 21, "3 eV": 13, "5 eV": 6.4}, "colour_CIELAB": {"L*": 77, "a*": -2, "b*": 2, "C*": 3}, "sunlight_absorbed_by_an_opaque_piece_percent": 49, "daylight_through_a_10_nm_film_percent": 23, "width_of_hyperbolic_range_eV": 0.0, "absorption_of_a_small_sphere_in_water_um2_per_um3": {"400 to 700 nm": 15, "700 to 1350 nm": 4.7}, "mean_interband_ε2_from_800_to_2500_nm": 24}, "structure": {"cell": {"a": 11.116, "c": 4.107}, "sites": [["Sr", "4e", 0.161, 0.661, 0.2495], ["Rh", "2a", 0, 0, 0], ["Rh", "4e", 0.3469, 0.8469, 0.7384], ["Rh", "8f", 0.0374, 0.2233, 0.7526], ["P", "4e", 0.4272, 0.9272, 0.236], ["P", "8f", 0.1113, 0.1422, 0.2735]], "relaxed_in": "r²SCAN", "starting_structure": "a measured one from the Crystallography Open Database"}, "ground_state": {"method": "r²SCAN", "program": "dft", "energy_above_hull_meV_per_atom": 7, "magnetic_order": "none"}, "notes_on_the_results": {"notes": ["The free electrons' plasma energy is 2.32 eV (1.7 across c and 3.3 along c). The plasmon is given for light polarised along c, where the crystal conducts best. That polarisation's ε₁ first rises through zero at 0.81 eV, but with an ε₂ of 18 that is too damped to count as a plasmon. The lowest zero that is sharp, or has little loss, is the plasmon at 17.79 eV.", "For light polarised along c, the ε₂ of the transitions between bands is already over 1 at 0.3 eV, the lowest energy that is looked at, so no onset is given. A clear window, in which it stays under 1 just above the plasmon, is looked for only where the plasmon lies under 5 eV.", "At 633 nm, depending on the polarisation, it reflects 54% across c and 45% along c, a contrast of 9 points.", "The absorption of a small sphere of it in water has no strong, clear peak between 0.5 and 5 eV, but rises to 59 μm² per μm³ by 5 eV. The sphere's plasmon needs ε₁ near −3.5 and a small ε₂.", "From 0.3 eV, the lowest energy that is looked at, to 0.81 eV, ε₁ is negative for one polarisation and positive for another, and that is the widest of several such stretches. But to count as hyperbolic it has to be larger in size than ε₂ in both, and no such range is 0.05 eV wide. Within that stretch it comes nearest at 0.61 eV, where ε is 12 + 30i across c and −12 + 29i along c."]}, "run_times": {"this_property": ["r²SCAN single point with independent-particle optics (30 atoms, 112 k-points, 240 empty bands): 2.1 h on 16 vCPUs (AMD EPYC)."]}}